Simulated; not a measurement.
{"formula": "SrBi2Nb2O9", "space_group": "Cmc2_1", "property": "electric field gradients and quadrupole couplings", "method": {"name": "r²SCAN", "program": "dft", "known_error": "In our tests on 74 crystals, 83 quadrupole couplings of various elements lay typically 10% from the measured ones, and within 25% four times in five, though small ones can be far off."}, "notes": ["The gradients are for atoms at rest. Vzz is the tensor's principal value of largest size. A coupling is the size of eQVzz/h, for the isotope's tabulated quadrupole moment Q (Stone, IAEA, INDC(NDS)-0833, 2021, and for Bi arXiv:2503.19488). A site's number counts its element's sites in the structure's order. The gradients are calculated with harder PAW data than usual, which can change the gradients at elements other than Bi by about a tenth.", "Spin–orbit coupling is left out, which can move the gradients at and beside Bi. In our tests it moved some heavy elements' by next to nothing, and Bi's in Bi₂Se₃ by over half."], "caution": "Some of these results are doubtful; see the notes after them.", "structure": {"cell": {"a": 24.981, "b": 5.573, "c": 5.591}, "sites": [["Sr", "4a", 0, 0.25, 0], ["Bi", "8b", 0.1998, 0.2188, 0.078], ["Nb", "8b", 0.0835, 0.2504, 0.4966], ["O", "4a", 0, 0.297, 0.4636], ["O", "8b", 0.0675, 0.0188, 0.7378], ["O", "8b", 0.0847, 0.4754, 0.1987], ["O", "8b", 0.1567, 0.1833, 0.4613], ["O", "8b", 0.2501, 0.479, 0.2829]], "relaxed_in": "r²SCAN", "starting_structure": "a calculated one from the Materials Project"}, "values": {"sites": {"Sr": {"Vzz_1e21_V_per_m2": -2.89, "asymmetry": 0.09, "isotope": "87Sr", "quadrupole_coupling_size_MHz": 21.3, "highest_NQR_line_MHz": 3.55}, "Bi": {"Vzz_1e21_V_per_m2": -48.3, "asymmetry": 0.45, "Vzz_axis": "at 17° to its shortest bond (to O)", "isotope": "209Bi", "quadrupole_coupling_size_MHz": 493, "highest_NQR_line_MHz": 80.8}, "Nb": {"Vzz_1e21_V_per_m2": -6.01, "asymmetry": 0.89, "isotope": "93Nb", "quadrupole_coupling_size_MHz": 46.5, "highest_NQR_line_MHz": 7.23}, "O1": {"Vzz_1e21_V_per_m2": 2.86, "asymmetry": 0.23, "isotope": "17O", "quadrupole_coupling_size_MHz": 1.77, "highest_NQR_line_MHz": 0.525}, "O2": {"Vzz_1e21_V_per_m2": 2.19, "asymmetry": 1.0, "isotope": "17O", "quadrupole_coupling_size_MHz": 1.36, "highest_NQR_line_MHz": 0.359}, "O3": {"Vzz_1e21_V_per_m2": 1.51, "asymmetry": 0.27, "isotope": "17O", "quadrupole_coupling_size_MHz": 0.935, "highest_NQR_line_MHz": 0.276}, "O4": {"Vzz_1e21_V_per_m2": 2.53, "asymmetry": 0.68, "isotope": "17O", "quadrupole_coupling_size_MHz": 1.56, "highest_NQR_line_MHz": 0.436}, "O5": {"Vzz_1e21_V_per_m2": -4.41, "asymmetry": 0.9, "isotope": "17O", "quadrupole_coupling_size_MHz": 2.73, "highest_NQR_line_MHz": 0.734}}}, "ground_state": {"method": "r²SCAN", "program": "dft", "energy_above_hull_meV_per_atom": 0, "magnetic_order": "none"}, "notes_on_the_results": {"notes": ["By Löwdin's projections, Bi's p orbital along the axis of Vzz holds 0.62 electrons, and the two across it 0.50 each on average. These counts move charge from anions to cations, so they compare only between sites with like neighbours, and to about 0.03 electron. In our tests an imbalance of under 0.2 electron followed the gradient poorly.", "Where the asymmetry is near 1, Vzz's sign and axis say little.", "The remaining notes are on the crystal's structure and ground state.", "Without spin–orbit coupling, a wide gap in r²SCAN of an oxide of Bi is typically within about 10% of the measured edge of absorption."]}, "run_times": {"this_property": ["r²SCAN single point with electric field gradients (28 atoms, 100 k-points, 800 eV cutoff): 39 s on 16 vCPUs (AMD EPYC).", "r²SCAN single point (28 atoms, 100 k-points): 22 s on 16 vCPUs (AMD EPYC).", "Together these used 16 vCPU-minutes."]}}